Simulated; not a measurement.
{"formula": "NiRh2Se4", "space_group": "C2/m", "property": "relaxed structure and formation energy", "method": {"name": "r²SCAN", "program": "dft", "known_error": "On magnetic metals in our tests, it missed measured formation enthalpies by 0.08 eV per atom and volumes by 2% on average. Its competing phases and elements may have used any of our builds. Put on one zero, their energies agreed within 0.13 meV per atom in nine of ten, but about one magnetic run in fifty ended in another state."}, "notes": ["A learned potential took the relaxation's first steps, and DFT finished it. No distortion of lower symmetry was looked for, except any that an order of spins or orbitals brings, so the crystal may be unstable against one.", "The hull is built from a list of measured and predicted phases of these elements, in the same method. Most of those were relaxed by a learned potential and then loosely by DFT, which in a few left the potential's cell as it was.", "In our tests the cohesive energies of 22 transition metals missed by 0.4 eV per atom on average, and a compound carries its elements' errors in proportion.", "The states at the Fermi level are averaged over about 0.1 eV.", "A label such as Se1 counts that element's sites, in the structure's order.", "The formation energy is relative to ferromagnetic fcc Ni, fcc Rh and trigonal Se.", "A real form can lie above another if it is made at high pressure or temperature. DFT can also misrank two forms, as r²SCAN puts rutile above anatase, and hcp Co above bcc.", "Without a U, r²SCAN can turn an insulating sulfide or selenide with moments into a metal, as r²SCAN did GaV₄S₈ in our tests, though most such metals had no gap in HSE06 either.", "r²SCAN can give a metal moments that are too large, or that the real one lacks, and can choose the wrong order."], "caution": "Some of these results are doubtful; see the notes after them.", "values": {"formation_energy_eV_per_atom": -0.435, "energy_above_hull_meV_per_atom": 49, "cohesive_energy_eV_per_atom": 4.1, "band_gap_eV": 0.0, "states_at_fermi_level_per_eV_per_atom": 0.31, "unenhanced_sommerfeld_coefficient_mJ_per_K2_per_mol_of_atoms": 0.74, "density_g_per_cm3": 7.48, "volume_Å3_per_atom": 18.4, "magnetic_order": "antiferromagnetic", "kind_of_order_is_decided_in_this_method": true, "net_moment_μB_per_formula_unit": 0.0, "dimensions_of_bonding": 3, "is_polar": false, "nearest_neighbours_Å": {"Rh–Se": 2.45, "Ni–Se": 2.53}, "neighbours": {"Ni": "6 Se (2 at 2.53 and 4 at 2.54 Å) and 2 Rh at 2.85 Å [NiSe₆ octahedron, angles 87 to 93°]", "Rh": "6 Se at 2.45 to 2.59 Å and 1 Ni at 2.85 Å [RhSe₆ octahedron, angles 83 to 98°]", "Se1": "3 Rh (2 at 2.45 and 1 at 2.48 Å) and 1 Ni at 2.53 Å", "Se2": "2 Ni at 2.54 Å and 3 Rh (1 at 2.54 and 2 at 2.59 Å)"}, "shortest_distances_of_other_pairs_Å": {"Rh–Rh": 3.56, "Ni–Ni": 3.68}, "lowest_mixture_of_other_formulas": [{"formula": "Ni3Rh3Se8", "space_group": "R-3m", "share_of_atoms": 0.571, "formation_energy_eV_per_atom": -0.455, "structure_is_by_analogy": true}, {"formula": "Rh2Se3", "space_group": "Pbcn", "share_of_atoms": 0.408, "formation_energy_eV_per_atom": -0.512, "structure_is_from": "the Materials Project"}, {"formula": "Ni", "share_of_atoms": 0.02}], "energy_above_that_mixture_meV_per_atom": 34}, "measured": ["Measured at an unlisted temperature: a = 12.318 Å, b = 3.649 Å, c = 6.282 Å and β = 118.40° (Bouchard, Inorganic Chemistry, 1969; COD 1008058). The relaxed volume is 3.7% larger. In the measured cell, the relaxed fractional coordinates put every atom within 0.11 Å of its measured place.", "Measured: volume 17.74 Å³/atom (diffraction).", "Measured: volume 17.75 Å³/atom (diffraction)."], "structure": {"cell": {"a": 12.594, "b": 3.683, "c": 6.402, "beta": 119.86}, "sites": [["Ni", "2a", 0, 0, 0], ["Rh", "4i", 0.2603, 0, 0.2732], ["Se", "4i", 0.1263, 0, 0.4543], ["Se", "4i", 0.3699, 0, 0.0309]], "relaxed_in": "r²SCAN", "before_relaxation": {"source": "a measured one from the Crystallography Open Database", "space_group": "C2/m", "cell": {"a": 12.318, "b": 3.649, "c": 6.282, "beta": 118.4}, "sites": [["Ni", "2a", 0, 0, 0], ["Rh", "4i", 0.266, 0, 0.288], ["Se", "4i", 0.118, 0, 0.455], ["Se", "4i", 0.366, 0, 0.019]]}}, "notes_on_the_results": {"notes": ["Through its 6 Se, Ni shares faces with 2 Rh, edges with 2 Ni, and corners with 12 Rh. Through its 6 Se, Rh shares a face with 1 Ni, edges with 6 Rh, and corners with 6 Ni.", "The crystal lies 49 meV per atom above another structure of this formula, one built by analogy with a form of NiRh₂S₄, in space group Fd-3m. That structure has a formation energy of −0.484 eV per atom and 18.8 Å³ per atom, and is listed with 14 atoms in its primitive cell. On its own mesh of k-points, that structure's gap is zero in r²SCAN.", "The relaxed crystal is itself among the listed phases, one from the Materials Project, and the Materials Project or the COD lists a sample in its space group.", "A non-collinear magnetic order, of which none was calculated, is likely to be lower."]}, "run_times": {"relaxation_and_ground_state": ["r²SCAN single point, 2 runs (7 atoms): 12 s (80 k-points, spin-polarised) and 12 s (384 k-points, light settings) on 4 vCPUs (AMD EPYC).", "r²SCAN single point, 13 runs (spin-polarised): from 7 s (7 atoms, 400 k-points, light settings) to 69 s (28 atoms, 120 k-points, light settings) on 16 vCPUs (AMD EPYC), summing to 4.8 min.", "r²SCAN relaxation, 2 runs (spin-polarised): 16 s (7 atoms, 300 k-points, 7 steps) and 21 s (14 atoms, 150 k-points, 6 steps) on 16 vCPUs (AMD EPYC).", "r²SCAN single point with band energies (14 atoms, 336 k-points, bands at 244 k-points, spin-polarised): 50 s on 16 vCPUs (AMD EPYC).", "Together these used 1.7 vCPU-hours."]}}